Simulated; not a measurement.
{"formula": "Mn2Mo3O8", "space_group": "P6_3mc", "property": "electronic permittivity and Born charges", "method": {"name": "HSE06 perturbation theory, with the ions held, on the structure from r²SCAN+U (U = 1.7 eV on Mn and 2.7 eV on Mo), in its magnetic order", "program": "dft", "known_error": "In our tests of HSE06 on 15 magnetic insulators, beside four in which it gave no value or didn't finish, the electronic permittivity was typically 6% from the measured one, and no crystal's mean error was much over 10%, except in two compounds of Eu, whose values were 20 and 51% too high."}, "notes": ["The indices and the reflectance, at normal incidence, hold well below the gap and above the vibrations, and the polarisability is by Clausius and Mossotti's relation. A single permittivity is a mean over directions, and the single index and the reflectance follow from the mean electronic permittivity. The principal indices are listed lowest first, and the birefringence is their spread.", "Tensors have x along a and y in the plane of a and b, and a Born tensor is that of the atom at its site's listed position, with a row for each direction of the field. An element's sites are numbered in the structure's order.", "The structure's stability wasn't tested in HSE06.", "The remaining notes are on the crystal's structure and ground state.", "In our tests on oxides, the gap in r²SCAN with a U missed measured ones by 0.5 eV on average, and was about as often too wide as too narrow.", "r²SCAN+U can choose the wrong magnetic order, or give one to a crystal that really has none.", "A U works against bonds between atoms of Mo or W, and favours moments in their place: in our tests with r²SCAN, it removed the pairs of MoO₂'s measured structure, and took the real La₂Mo₂O₇ from 9 to 67 meV per atom above the hull. This crystal has such bonds, so its energy above the hull is probably too high."], "caution": "Some of these results are doubtful; see the notes after them.", "values": {"electronic_permittivity": 5.86, "refractive_index": 2.42, "principal_refractive_indices": [2.084, 2.571, 2.571], "birefringence": 0.487, "reflectance_below_the_gap": 0.172, "electronic_polarisability_Å3_per_formula_unit": 22.1, "electronic_permittivity_tensor": [[6.61, 0, 0], [0, 6.61, 0], [0, 0, 4.34]], "born_charges_e": [{"site": "Mn1", "mean": 2.38, "tensor": [[2.12, 0, 0], [0, 2.12, 0], [0, 0, 2.91]]}, {"site": "Mn2", "mean": 2.89, "tensor": [[2.54, 0, 0], [0, 2.54, 0], [0, 0, 3.61]]}, {"site": "Mo", "mean": 3.55, "tensor": [[4.49, -0.6, -1.39], [-0.6, 3.8, 0.8], [-0.85, 0.49, 2.35]]}, {"site": "O1", "mean": -0.63, "tensor": [[-0.35, 0, 0], [0, -0.35, 0], [0, 0, -1.19]]}, {"site": "O2", "mean": -2.61, "tensor": [[-2.94, 0, 0], [0, -2.94, 0], [0, 0, -1.95]]}, {"site": "O3", "mean": -1.54, "tensor": [[-1.74, 0.34, -0.82], [0.34, -1.34, 0.47], [-0.63, 0.36, -1.55]]}, {"site": "O4", "mean": -2.68, "tensor": [[-2.48, -1.02, 0.05], [-1.02, -3.65, -0.03], [0.2, -0.11, -1.92]]}]}, "measured": ["Measured: electronic permittivity 6.1 (single crystal, in the basal plane, oscillator fit of polarised infrared reflectivity).", "Measured: electronic permittivity 4 (single crystal, along c, oscillator fit of polarised infrared reflectivity)."], "structure": {"cell": {"a": 5.799, "c": 10.303}, "sites": [["Mn", "2b", "1/3", "2/3", 0], ["Mn", "2b", "1/3", "2/3", 0.4381], ["Mo", "6c", 0.1453, 0.8547, 0.7021], ["O", "2a", 0, 0, 0.0637], ["O", "2b", "1/3", "2/3", 0.8031], ["O", "6c", 0.1644, 0.8356, 0.3159], ["O", "6c", 0.4876, 0.5124, 0.5929]], "relaxed_in": "r²SCAN+U (U = 1.7 eV on Mn and 2.7 eV on Mo)", "starting_structure": "a measured one from the Crystallography Open Database"}, "ground_state": {"method": "r²SCAN+U", "program": "dft", "energy_above_hull_meV_per_atom": 72, "magnetic_order": "antiferromagnetic"}, "notes_on_the_results": {"notes": ["The field's k-mesh was a little too coarse. So HSE06's response is corrected by half of the change that PBEsol+U shows from that mesh to a converged one, since HSE06's electronic permittivity changed by about that share in our tests. Uncorrected, the mean electronic permittivity is 5.83.", "The remaining notes are on the crystal's structure and ground state.", "Started from a learned potential's guess instead, DFT relaxes the crystal into another form, with space group P6_3mc and 12.45 Å³ per atom, which is 16 meV per atom lower, and which the energy above the hull doesn't count."]}, "run_times": {"this_property": ["HSE06 single point (26 atoms, 18 k-points, spin-polarised): 58 s on 16 vCPUs (AMD EPYC).", "HSE06 DFPT permittivity and Born charges with their ground state (26 atoms, 18 k-points, spin-polarised): 14 min on 32 vCPUs (AMD EPYC).", "PBEsol+U single point (26 atoms, 48 k-points, spin-polarised): 25 s on 4 vCPUs (AMD EPYC).", "PBEsol+U single point (26 atoms, 196 k-points, spin-polarised): 22 s on 16 vCPUs (AMD EPYC).", "PBEsol+U single point with band energies, 2 runs (26 atoms, 196 k-points, spin-polarised): 40 s (bands at 49 k-points) and 45 s (bands at 63 k-points) on 16 vCPUs (AMD EPYC).", "PBEsol+U DFPT permittivity and Born charges with their ground state, 2 runs (26 atoms, spin-polarised): 2.4 min (18 k-points) and 5.5 min (75 k-points, 144-point k-mesh for the field's response in a reduced basis) on 16 vCPUs.", "Together these used 10 vCPU-hours."]}}